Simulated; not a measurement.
{"property": "binding energies and charge levels of a defect pair", "host": "diamond", "formula": "C", "space_group": "Fd-3m", "defect": "Be on a site of C next to Mg on a site of C", "symbol": "Be_C–Mg_C", "method": "The defects' values and the gaps are calculated by DFT, and not measured. The main ones are the hybrid HSE06's, with r²SCAN's beside them where those were obtained. The program is the DFT code, a plane-wave PAW code, at 420 eV, with one mean-value k-point in each supercell. In every functional the cell is held at r²SCAN's lattice, and the host's sites and the distances between them are r²SCAN's. At each charge r²SCAN relaxed many starts in the small cell (sites, bonds made or broken, spins and random moves), and the best of those in the main cell. HSE06 then relaxed the best few at the charges that might be stable, with further starts where a carrier might settle on one atom. In the main cell the lowest states' energies add r²SCAN's change from that k-point to a 2×2×2 mesh. Charged cells have Kumagai and Oba's correction (Phys. Rev. B 89, 195205), by our own code, with the static permittivity. Band edges are the perfect crystal's in the same functional, a hybrid's from a coarse mesh plus r²SCAN's change to a fine one, and they aren't shifted to the measured gap. As a check of the size, r²SCAN's lowest structures were relaxed again in the large cell. There is no spin–orbit coupling, dispersion term or vibrational energy. Each run's spin is collinear and fixed. Open shells with no net spin were tried only on dangling bonds in a covalent crystal, or where some moments had turned over by themselves. Holes on separate anions were mostly tried only with parallel spins, so their net spin is undecided.", "known_error": "Against 60 measured levels of pairs, most of them in Si and none a deep one in an oxide, this method's HSE06 missed by 0.09 eV on average and by at most 0.42, so close levels or spins may be in the wrong order, and 14 of the 60 came out metastable or at or beyond a band's edge. Against 18 measured binding energies HSE06 missed by 0.21 eV on average and by at most 0.74, nearly always binding too strongly. Other functionals' values weren't checked against measurements. Levels in wide-gap oxides and nitrides are probably less sure, since they move with the share of exact exchange. The large cell moved about 95% of r²SCAN's levels and bindings by 0.09 eV or less, though it tends to move a layered host's further. Searching 61 defects again, with three times the random moves, found a lower state in HSE06 for 5 of them, by 0.2 to 0.5 eV, and at 7 of 183 stable charges.", "definitions": "The two parts are nearest neighbours of their kinds of site, and an interstitial lies beside its partner or on an atom beside it. A binding energy is the separate parts' energy less the pair's, so it's positive where they attract. At a fixed charge the parts share it in the cheapest way that their counted states allow, which may leave a hole (h⁺) or an electron (e⁻) to the crystal. At a given Fermi level each has its own stable charge, and electrons come and go at that level. A neutral defect is the lowest of its neutral state and its charged ones with their carriers given to the crystal, at the band's edge or self-trapped. Each charge has the lowest sites, shape and spin that were found for it, so a level may join states on unlike sites. Levels are thermodynamic. Stable charges, structures and unlabelled values are HSE06's. A level at or just beyond an edge is of a localised state, and may lie inside the real gap, above all where HSE06's is too narrow. Another functional's values are for the same charges, from its own valence band, and may lie outside its own gap. They're left out where no such state was obtained in it, or its lowest isn't counted. A state isn't counted if a carrier has over 30% of its weight spread on the far half of the atoms, so shallow, hydrogen-like levels are missing, and such a donor or acceptor shows as charged across the gap. Nor is one in which the host breaks down at an extreme charge, by joining its anions with more holes than the parts bring or by further atoms leaving their sites, though most that have a milder charge's shape do count, as do most pairs with v_O at +2. Such states weren't searched in full. A state's energy is its cell's less the perfect cell's, with its electrons exchanged at the valence band's top and no reservoir for its atoms. Its nearest atoms are in Å from its middle. An atom's moment is the spin in its share of the cell, which can be a neighbour's dangling bond's. A small v is a vacancy.", "notes_with_values_in_HSE06_unless_they_name_another_method": ["Some of these results are doubtful; see the notes after them."], "band_gap_eV": {"HSE06": 5.3, "r2SCAN": 4.36}, "binding_energies": {"at_fixed_charge": [{"reaction": "Be_C(0) + Mg_C(+1) → Be_C–Mg_C(+1)", "binding_eV": {"HSE06": 5.7, "r2SCAN": 5.42, "r2SCAN_in_the_large_cell": 5.43}}, {"reaction": "Be_C(-1) + Mg_C(+1) → Be_C–Mg_C(0)", "binding_eV": {"HSE06": 6.41, "r2SCAN": 6.05, "r2SCAN_in_the_large_cell": 6.03}}, {"reaction": "Be_C(-1) + Mg_C(0) → Be_C–Mg_C(-1)", "binding_eV": {"HSE06": 5.45, "r2SCAN": 5.11, "r2SCAN_in_the_large_cell": 5.07}}, {"reaction": "Be_C(-1) + Mg_C(-1) → Be_C–Mg_C(-2)", "binding_eV": {"HSE06": 4.38, "r2SCAN": 4.06, "r2SCAN_in_the_large_cell": 4.08}}], "by_fermi_level_in_HSE06": [{"fermi_level": "the valence band's top", "reaction": "Be_C(+1) + Mg_C(+1) + e⁻ → Be_C–Mg_C(+1)", "binding_eV": {"HSE06": 5.61}}, {"fermi_level": "mid-gap", "reaction": "Be_C(-2) + Mg_C(-1) → Be_C–Mg_C(-1) + 2 e⁻", "binding_eV": {"HSE06": 4.48}}, {"fermi_level": "the conduction band's bottom", "reaction": "Be_C(-2) + Mg_C(-2) → Be_C–Mg_C(-2) + 2 e⁻", "binding_eV": {"HSE06": -1.08}}], "between_neutral_defects_in_HSE06": {"binding_eV": {"HSE06": 6.65}, "with_their_carriers_in_the_crystal": []}}, "stable_charges_in_HSE06": [1, 0, -1, -2], "charge_transition_levels": [{"transition": "(+1/0)", "above_valence_band_eV": {"HSE06": 0.36, "r2SCAN": 0.1, "r2SCAN_in_the_large_cell": 0.13}, "below_conduction_band_in_HSE06_eV": 4.94}, {"transition": "(0/-1)", "above_valence_band_eV": {"HSE06": 2.28, "r2SCAN": 1.82, "r2SCAN_in_the_large_cell": 1.84}, "below_conduction_band_in_HSE06_eV": 3.03}, {"transition": "(-1/-2)", "above_valence_band_eV": {"HSE06": 3.17, "r2SCAN": 2.73, "r2SCAN_in_the_large_cell": 2.68}, "below_conduction_band_in_HSE06_eV": 2.13}], "parts_alone": {"Be_C": {"stable_charges_in_HSE06": [1, 0, -1, -2], "charge_transition_levels": [{"transition": "(+1/0)", "above_valence_band_eV": {"HSE06": 0.09, "r2SCAN": -0.14, "r2SCAN_in_the_large_cell": -0.05}, "below_conduction_band_in_HSE06_eV": 5.21}, {"transition": "(0/-1)", "above_valence_band_eV": {"HSE06": 1.07, "r2SCAN": 0.73, "r2SCAN_in_the_large_cell": 0.73}, "below_conduction_band_in_HSE06_eV": 4.23}, {"transition": "(-1/-2)", "above_valence_band_eV": {"HSE06": 2.24, "r2SCAN": 1.82, "r2SCAN_in_the_large_cell": 1.84}, "below_conduction_band_in_HSE06_eV": 3.07}]}, "Mg_C": {"stable_charges_in_HSE06": [1, 0, -1, -2], "charge_transition_levels": [{"transition": "(+1/0)", "above_valence_band_eV": {"HSE06": 1.32, "r2SCAN": 0.88, "r2SCAN_in_the_large_cell": 0.88}, "below_conduction_band_in_HSE06_eV": 3.99}, {"transition": "(0/-1)", "above_valence_band_eV": {"HSE06": 2.1, "r2SCAN": 1.68, "r2SCAN_in_the_large_cell": 1.69}, "below_conduction_band_in_HSE06_eV": 3.2}, {"transition": "(-1/-2)", "above_valence_band_eV": {"HSE06": 2.92, "r2SCAN": 2.5, "r2SCAN_in_the_large_cell": 2.5}, "below_conduction_band_in_HSE06_eV": 2.38}]}}, "states": [{"method": "HSE06, with r²SCAN's change to the finer mesh in its energy", "charge": 1, "stable_for_fermi_levels_eV": [0.0, 0.36], "net_spin_μB": 1, "structure": "One Be lies 0.96 Å from a 4-fold site of C, with 6 C at 1.64 to 1.88 Å and 1 Mg at 1.91 Å. One Mg lies 0.60 Å from a 4-fold site of C, with 1 Be at 1.91 Å and 11 C at 2.03 to 2.63 Å. Those two atoms are 1.91 Å apart. Its largest moments, in μB, are 0.48 on C, 0.40 on C and -0.23 on C.", "energy_eV": {"HSE06": -1504.678}, "of_which_Kumagai_Oba_correction_eV": 0.293, "nearest_atoms": ["Be 0.57 -0.55 0.54", "Mg -0.57 0.55 -0.54", "C 0.96 -0.94 -1.00", "C 0.96 0.99 0.94", "C -0.98 -0.95 0.94", "C 1.82 -1.81 -0.04", "C 1.82 0.04 1.80", "C -0.02 -1.81 1.80", "C -1.89 1.93 0.11", "C -1.88 -0.10 -1.94", "C 0.11 1.91 -1.93"]}, {"method": "HSE06, with r²SCAN's change to the finer mesh in its energy", "charge": 0, "stable_for_fermi_levels_eV": [0.36, 2.28], "net_spin_μB": 2, "structure": "One Be lies 0.93 Å from a 4-fold site of C, with 6 C at 1.63 to 1.89 Å and 1 Mg at 1.90 Å. One Mg lies 0.57 Å from a 4-fold site of C, with 1 Be at 1.90 Å and 6 C at 2.00 to 2.18 Å. Those two atoms are 1.90 Å apart. Its largest moments, in μB, are 0.45 on C, 0.44 on C, 0.44 on C and 0.11 on Mg.", "energy_eV": {"HSE06": -1504.316}, "of_which_Kumagai_Oba_correction_eV": 0, "nearest_atoms": ["Be 0.55 -0.55 0.55", "Mg -0.55 0.55 -0.55", "C -0.98 -0.96 0.96", "C 0.96 0.98 0.96", "C 0.96 -0.96 -0.97", "C 1.83 0.02 1.83", "C -0.02 -1.83 1.83", "C 1.83 -1.83 -0.02", "C -1.89 -0.12 -1.88", "C 0.12 1.89 -1.88", "C -1.89 1.89 0.12"]}, {"method": "HSE06, with r²SCAN's change to the finer mesh in its energy", "charge": -1, "stable_for_fermi_levels_eV": [2.28, 3.17], "net_spin_μB": 1, "structure": "One Be lies 0.88 Å from a 4-fold site of C, with 6 C at 1.62 to 1.93 Å and 1 Mg at 1.91 Å. One Mg lies 0.51 Å from a 4-fold site of C, with 1 Be at 1.91 Å and 8 C at 1.94 to 2.57 Å. Those two atoms are 1.91 Å apart. Its largest moments, in μB, are 0.48 on C and 0.10 on C.", "energy_eV": {"HSE06": -1502.037}, "of_which_Kumagai_Oba_correction_eV": 0.259, "nearest_atoms": ["Be -0.57 -0.54 -0.54", "Mg 0.57 0.54 0.54", "C -1.00 0.95 -0.99", "C -1.00 -0.99 0.95", "C 0.93 -0.99 -0.99", "C -1.87 -0.01 -1.85", "C -1.87 -1.85 -0.01", "C -0.02 -1.85 -1.85", "C 1.80 1.86 -0.15", "C 1.80 -0.15 1.87", "C -0.17 1.86 1.87"]}, {"method": "HSE06, with r²SCAN's change to the finer mesh in its energy", "charge": -2, "stable_for_fermi_levels_eV": [3.17, 5.3], "net_spin_μB": 0, "structure": "One Mg lies 0.44 Å from a 4-fold site of C, with 1 Be at 1.92 Å and 11 C at 1.92 to 2.60 Å. One Be lies 0.82 Å from a 4-fold site of C, with 6 C at 1.61 to 1.96 Å and 1 Mg at 1.92 Å. Those two atoms are 1.92 Å apart.", "energy_eV": {"HSE06": -1498.866}, "of_which_Kumagai_Oba_correction_eV": 1.166, "nearest_atoms": ["Mg -0.55 -0.55 0.55", "Be 0.55 0.55 -0.55", "C 1.03 1.03 0.91", "C -0.91 1.03 -1.03", "C 1.03 -0.91 -1.03", "C -1.80 -1.80 -0.21", "C 0.21 -1.80 1.80", "C -1.80 0.21 1.80", "C 1.89 1.89 -0.05", "C 0.05 1.89 -1.89", "C 1.89 0.05 -1.89"]}], "search": {"charges_tried": [-6, -5, -4, -3, -2, -1, 0, 1, 2], "r2SCAN_relaxations_in_the_small_cell": 338, "r2SCAN_relaxations_in_the_main_cell": 17, "HSE06_relaxations": 5}, "host_crystal": {"lattice": "relaxed in r²SCAN", "primitive_cell_Å": ["0.0000 1.7800 -1.7800", "-1.7800 -1.7800 0.0000", "0.0000 1.7800 1.7800"], "atoms_Å": ["C -1.3350 0.4450 -1.3350", "C -0.4450 1.3350 1.3350"], "static_permittivity_in_r2SCAN_xx_yy_zz": [5.8, 5.8, 5.8], "supercells": {"small": {"atoms": 96, "nearest_image_Å": 8.7}, "main": {"atoms": 216, "nearest_image_Å": 10.7, "matrix": [[-3, 0, 3], [-3, 0, -3], [-3, -6, -3]], "k_point": [0.23, -0.23, -0.25]}, "large": {"atoms": 512, "nearest_image_Å": 14.2}}}, "notes_on_the_results": {"notes_with_values_in_HSE06_unless_they_name_another_method": ["No state of Be_C–Mg_C(+2) was found, as each relaxation that ended had changed it into other defects or distorted the whole cell.", "Be_C(0) has another spin within 0.1 eV, so its spin is undecided."]}, "run_times": ["search of many r²SCAN relaxations, four at a time, in the small cell, 13 runs (96 atoms): 128 to 1,029 s each on 16 vCPUs (AMD EPYC, Intel Xeon).", "r²SCAN relaxation, in the main cell, 21 runs: 29 to 139 s each on 8 vCPUs (AMD EPYC, Intel Xeon).", "HSE06 band edges, in the primitive cell (2 atoms): 8 s on 32 vCPUs (AMD EPYC).", "r²SCAN band edges, in the primitive cell, 2 runs (2 atoms): 6 to 27 s each on 32 vCPUs (AMD EPYC).", "HSE06 relaxation, in the main cell, 6 runs: 4 to 13 s each on one H100.", "r²SCAN single point, in the main cell on 2×2×2 k-points, 14 runs: 36 to 120 s each on 16 vCPUs (AMD EPYC).", "r²SCAN single point, in the main cell, 4 runs: 29 to 71 s each on 8 vCPUs (AMD EPYC).", "r²SCAN relaxation, in the large cell: 44 s on 32 vCPUs (AMD EPYC).", "r²SCAN relaxation, in the large cell, 4 runs: 6 to 24 s each on one H100."]}